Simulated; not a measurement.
{"formula": "Sr2Cu3ZnSb4", "space_group": "P-4m2", "property": "relaxed structure and formation energy", "method": {"name": "r²SCAN", "program": "dft", "known_error": "On compounds other than oxides and halides in our tests, it missed measured formation enthalpies by 0.06 eV per atom and volumes by 1.6% on average. Its competing phases and elements may have used any of our builds. Put on one zero, their energies agreed within 0.13 meV per atom in nine of ten, but about one magnetic run in fifty ended in another state."}, "notes": ["A learned potential took the relaxation's first steps, and DFT finished it. No distortion of lower symmetry was looked for, except any that an order of spins or orbitals brings, so the crystal may be unstable against one.", "The values with spin–orbit coupling rest on a further run, with no atom moved. All the others leave it out.", "The hull is built from a list of measured and predicted phases of these elements, in the same method. Most of those were relaxed by a learned potential and then loosely by DFT, which in a few left the potential's cell as it was.", "In our tests the cohesive energies of 22 transition metals missed by 0.4 eV per atom on average, and a compound carries its elements' errors in proportion.", "The states at the Fermi level are averaged over about 0.1 eV.", "A label such as Cu1 counts that element's sites, in the structure's order.", "Our list of phases has no other structure of this formula, so none was compared."], "values": {"formation_energy_eV_per_atom": -0.509, "energy_above_hull_meV_per_atom": 21, "cohesive_energy_eV_per_atom": 3.2, "band_gap_eV": 0.0, "states_at_fermi_level_per_eV_per_atom": 0.15, "unenhanced_sommerfeld_coefficient_mJ_per_K2_per_mol_of_atoms": 0.35, "density_g_per_cm3": 6.62, "volume_Å3_per_atom": 23.05, "magnetic_order": "none", "formation_energy_with_spin_orbit_eV_per_atom": -0.507, "band_gap_with_spin_orbit_eV": 0.0, "states_at_fermi_level_with_spin_orbit_per_eV_per_atom": 0.15, "dimensions_of_bonding": 3, "is_polar": false, "nearest_neighbours_Å": {"Cu–Sb": 2.57, "Zn–Sb": 2.73, "Sr–Sb": 3.48}, "neighbours": {"Sr": "8 Sb (4 at 3.48 and 4 at 3.58 Å), 6 Cu (4 at 3.53 and 2 at 3.54 Å) and 2 Zn at 3.54 Å [1 more Sb at 4.15 Å]", "Cu1": "4 Sb at 2.73 Å, 4 Zn at 3.26 Å and 4 Sr at 3.54 Å", "Cu2": "5 Sb (1 at 2.57 and 4 at 2.69 Å) and 4 Sr at 3.53 Å", "Zn": "4 Sb at 2.73 Å, 4 Cu at 3.26 Å and 4 Sr at 3.54 Å", "Sb1 and Sb2": "4 Cu at 2.69 Å, 4 Sb at 3.26 Å and 4 Sr at 3.58 Å [distorted cuboctahedron]", "Sb3": "3 Cu (1 at 2.57 and 2 at 2.73 Å), 2 Zn at 2.73 Å and 4 Sr at 3.48 Å [1 more Sr at 4.15 Å]"}, "lowest_mixture_of_other_formulas": [{"formula": "SrCuSb", "space_group": "P6_3/mmc", "share_of_atoms": 0.48, "formation_energy_eV_per_atom": -0.835, "structure_is_from": "the Materials Project"}, {"formula": "ZnSb2", "space_group": "P2_1/c", "share_of_atoms": 0.24, "formation_energy_eV_per_atom": -0.097, "structure_is_by_analogy": true}, {"formula": "SrCu2Sb2", "space_group": "P4/nmm", "share_of_atoms": 0.2, "formation_energy_eV_per_atom": -0.503, "structure_is_from": "the Materials Project"}, {"formula": "Cu3Zn", "space_group": "Pm-3m", "share_of_atoms": 0.08, "formation_energy_eV_per_atom": -0.076, "structure_is_by_analogy": true}], "energy_above_that_mixture_meV_per_atom": 21}, "structure": {"cell": {"a": 4.613, "c": 10.832}, "sites": [["Sr", "2g", 0, 0.5, 0.2478], ["Cu", "1a", 0, 0, 0], ["Cu", "2g", 0, 0.5, 0.6278], ["Zn", "1b", 0.5, 0.5, 0], ["Sb", "1c", 0.5, 0.5, 0.5], ["Sb", "1d", 0, 0, 0.5], ["Sb", "2g", 0, 0.5, 0.8649]], "relaxed_in": "r²SCAN", "before_relaxation": {"source": "a calculated one from the Alexandria database", "space_group": "P-4m2", "cell": {"a": 4.644, "c": 10.957}, "sites": [["Sr", "2g", 0, 0.5, 0.2481], ["Cu", "1a", 0, 0, 0], ["Cu", "2g", 0, 0.5, 0.6291], ["Zn", "1b", 0.5, 0.5, 0], ["Sb", "1c", 0.5, 0.5, 0.5], ["Sb", "1d", 0, 0, 0.5], ["Sb", "2g", 0, 0.5, 0.8646]]}}, "notes_on_the_results": {"notes": ["The formation energy is relative to fcc Sr (ferromagnetic in r²SCAN, unlike the real metal; the moments lower that metal by about 8 meV per Sr atom), fcc Cu, hcp Zn and rhombohedral Sb.", "No lower state came from starting with parallel spins."]}, "run_times": {"relaxation_and_ground_state": ["The learned potential PET-MAD, first guess at the structure, which DFT may not use (10 atoms): 10 s on 4 vCPUs (Intel Xeon).", "r²SCAN single point, 5 runs (10 atoms): from 14 s (144 k-points, light settings) to 28 s (384 k-points) on 4 vCPUs (AMD EPYC), summing to 1.8 min.", "r²SCAN relaxation (10 atoms, 192 k-points, 5 steps): 14 s on 16 vCPUs (AMD EPYC).", "r²SCAN single point with band energies (10 atoms, 196 k-points, bands at 111 k-points): 16 s on 16 vCPUs (AMD EPYC).", "r²SCAN single point with density of states (10 atoms, 147 k-points, 1,176-point k-mesh for the density of states): 16 s on 16 vCPUs (AMD EPYC).", "r²SCAN+SOC single point with density of states (10 atoms, 147 k-points, 1,176-point k-mesh for the density of states): 49 s on 16 vCPUs (AMD EPYC).", "Together these used 33 vCPU-minutes."]}}